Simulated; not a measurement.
{"formula": "ZnBeSe2", "space_group": "I-42d", "property": "point defect", "of": {"defect": "interstitial H"}, "method": {"name": "DD-RSH-CAM supercell at one k-point, with the atoms held where r²SCAN left them after a search in PBEsol, and corrected for its size", "program": "VASP 6.6.1, with our DFT code for the band gap and the permittivities, and pydefect 0.10.1 for the correction", "known_error": "Hydrogen's levels were 0.13 eV from measured ones on average in eight semiconductors, though in wide gaps it came out deep where a shallow state is also seen."}, "notes": ["Charges from +1 to −1 were calculated, in a supercell of 48 atoms whose images lie 10.1 Å apart. There, at one mean-value k-point, away from Γ, VASP relaxed ten defect structures with PBEsol, and then, with r²SCAN, the best at each charge that the defect held. A relaxation stops, often at its first step in the second functional, once it is predicted to gain under 4 meV more in the first or 8 meV in the second, and that gain is counted. One that runs out of steps may have up to 50 meV left. The size correction (after Kumagai and Oba) uses a static permittivity of 8.6 to 8.7 by axis.", "VASP then ran DD-RSH-CAM on four of the defect's structures and on the perfect cell, with the atoms held. Those are the states that were stable in r²SCAN or might become so, and the hybrid hasn't tested any other charge. The valence-band top is the perfect cell's highest level, moved by r²SCAN's step from its k-point to the true top, and the gap of 4.0 eV is DD-RSH-CAM's by our DFT code. DD-RSH-CAM's share of exact exchange falls from 100% at short range to 17% at long range, which is the inverse of the crystal's electronic permittivity, and is half way between at 0.4 Å.", "Only its likeliest places were calculated, so a lower one may have been missed. Only the nearest neighbours are listed, so longer bonds may be left out.", "The remaining notes are on the crystal's structure and ground state.", "The gap in r²SCAN is typically 20 to 30% too narrow, by our tests."], "values": {"host_band_gap_eV": 4.04, "stable_charges": [1, -1], "transition_levels": [{"charges": "+1/-1", "above_valence_band_eV": 2.01, "below_conduction_band_eV": 2.04}]}, "structure": {"cell": {"a": 5.434, "c": 10.711}, "sites": [["Zn", "4a", 0, 0, 0], ["Be", "4b", 0, 0, 0.5], ["Se", "8d", 0.2815, 0.25, 0.125]], "relaxed_in": "r²SCAN", "starting_structure": "a calculated one, made by putting other elements into a structure from the Materials Project or the Crystallography Open Database and relaxing it with the learned potential PET-OMat"}, "ground_state": {"method": "r²SCAN", "program": "our DFT code", "energy_above_hull_meV_per_atom": 10, "magnetic_order": "none"}, "notes_on_the_results": {"notes": ["As the Fermi level rises through the gap, the defect's charge goes from +1 to −1. (+1/−1) lies 2.01 eV above the valence-band top and 2.04 eV below the conduction-band bottom. It takes more than one electron at once (negative U), and there the charge 0 lies 0.61 eV higher.", "Counting from the valence-band top, the study from r²SCAN's energies, in HSE06's gap of 3.6 eV, has (+1/−1) at 1.63 eV. That puts (+1/−1) 1.98 eV below HSE06's conduction-band bottom.", "At a charge of +1, it has 1 Se at 1.50 Å, and one Zn atom has moved 0.7 Å away from it. At a charge of −1, it has 1 Be at 1.39 Å and 1 Zn at 1.88 Å, and one Be atom has moved 1.0 Å towards it."]}, "run_times": {"this_property": ["Our DFT code, r²SCAN DFPT permittivity and Born charges with their ground state (8 atoms, 75 k-points, further k-points of its own for the field's response): 22 s on 4 vCPUs (AMD EPYC).", "Our DFT code, RPA@r²SCAN dielectric matrix at one q-point with its ground state (8 atoms, 4 k-points, 660 empty bands, 150 eV screening cutoff): 8 s on 16 vCPUs (AMD EPYC).", "Our DFT code, DD-RSH-CAM single point (8 atoms, 32 k-points): 19 s on 16 vCPUs (AMD EPYC).", "Our DFT code, DD-RSH-CAM's screened stand-in single point with band energies (8 atoms, 32 k-points, bands at 1 k-point): 32 s on 16 vCPUs (AMD EPYC).", "Our DFT code, r²SCAN single point (8 atoms, 75 k-points): 7 s on 4 vCPUs (AMD EPYC).", "Our DFT code, HSE06 single point with band energies (8 atoms, 32 k-points, bands at 1 k-point): 26 s on 16 vCPUs (AMD EPYC).", "Our DFT code, r²SCAN single point with band energies (8 atoms, 147 k-points, bands at 4 k-points): 8 s on 4 vCPUs (AMD EPYC).", "Our DFT code, r²SCAN DFPT Γ-point phonons, permittivity and Born charges with their ground state (8 atoms, 75 k-points, further k-points of its own for the field's response): 17 s on 16 vCPUs (AMD EPYC).", "pydefect, finite-size charge corrections, 19 runs: 2 to 4 s each on 4 vCPUs (AMD EPYC), summing to 47 s.", "Its runs, timed or not, include those on the perfect crystal, and the semilocal search for the defect's structures."]}}